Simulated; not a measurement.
{"formula": "SrRh6Sn3Sb", "space_group": "P-6m2", "property": "vacancy", "of": {"defect": "Sr vacancy", "charge": 0}, "method": {"name": "r²SCAN supercell, relaxed in a fixed cell", "program": "dft", "known_error": "In 25 pure metals the vacancy's energy was 0.3 eV from the measured one on average and up to 1.1 eV off; no alloy or metallic compound was checked, and of magnetic compounds only two oxides, whose O vacancies were 0.3 and 0.9 eV too high."}, "notes": ["It is in a supercell of 66 atoms that repeats every 11.1 Å.", "In the compound the chemical potential of Sr is at most its element's, and wherever it is lower, the vacancy costs less by as much.", "The values leave out spin–orbit coupling."], "values": {"formation_energy_with_its_atom_put_in_its_element_eV": 3.16, "the_same_with_no_atom_moved_eV": 3.53, "element_as": "fcc Sr (space group Fm-3m, ferromagnetic in r²SCAN, unlike the real metal; the moments lower that metal by about 8 meV per Sr atom)", "change_of_net_moment_muB": 0.0}, "structure": {"cell": {"a": 7.587, "c": 4.074}, "sites": [["Sr", "1a", 0, 0, 0], ["Rh", "3j", 0.532, 0.468, 0], ["Rh", "3k", 0.2051, 0.7949, 0.5], ["Sn", "3k", 0.8037, 0.1963, 0.5], ["Sb", "1c", "1/3", "2/3", 0]], "relaxed_in": "r²SCAN", "starting_structure": "a calculated one, made by putting other elements into a structure from the Materials Project or the Crystallography Open Database and relaxing it with the learned potential PET-OMat"}, "ground_state": {"method": "r²SCAN", "program": "dft", "energy_above_hull_meV_per_atom": 0, "magnetic_order": "none"}, "notes_on_the_results": {"notes": ["Relaxing moves the nearest atoms: 6 Sn by 0.16 Å inwards; 12 Rh by 0.03 Å outwards.", "A learned potential (PET-OMat) gave DFT its first guess, and found no other low minimum by pushing the atoms around this vacancy."]}, "run_times": {"this_property": ["The learned potential PET-OMat, relaxations of a supercell with a vacancy (65 atoms, 1 defect position): 34 s on 16 vCPUs (AMD EPYC).", "r²SCAN relaxation in a fixed cell, 2 runs (3×3×3 k-mesh, 4 steps): 44 s (65 atoms) and 1.8 min (66 atoms) on 16 vCPUs.", "r²SCAN single point, 5 runs: from 42 s (65 atoms, 3×3×3 k-mesh) to 4.0 min (65 atoms, 175 k-points) on 16 vCPUs, summing to 8.9 min.", "r²SCAN single point (11 atoms, 162 k-points): 19 s on 4 vCPUs (Intel Xeon).", "Together these used 3.2 vCPU-hours.", "Its runs, timed or not, include those on the perfect crystal, but not any shared ones behind its element's energy."]}}